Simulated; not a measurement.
{"formula": "Ba2ScGeO6", "space_group": "Fm-3m", "property": "magnetic moments under pressure", "method": {"name": "r²SCAN, from cells of slightly less and more volume with the shape and atoms relaxed, at 0 K", "program": "dft", "known_error": "In our tests of r²SCAN on three strongly magnetic metals, the net moment's fall with pressure was within 12% of the measured one in two of them, but three times too small in YFe₂, and in 29 crystals whose d ln m/d ln V was 1 or more, another meta-GGA found no magnetic order in half, and typically differed by a factor of two in the rest."}, "notes": ["The remaining notes are on the crystal's structure and ground state.", "r²SCAN can give a metal moments that are too large, or that the real one lacks, and can choose the wrong order."], "caution": "The crystal's structure or ground state is in some doubt; see the notes after the results.", "values": {"log_moment_slope_with_log_volume": 0.32, "hydrostatic_bulk_modulus_GPa": 154}, "structure": {"cell": {"a": 8.074}, "sites": [["Ba", "8c", 0.25, 0.25, 0.25], ["Sc", "4a", 0, 0, 0], ["Ge", "4b", 0.5, 0.5, 0.5], ["O", "24e", 0.2624, 0, 0]], "relaxed_in": "r²SCAN", "starting_structure": "a calculated one from the Alexandria database"}, "ground_state": {"method": "r²SCAN", "program": "dft", "energy_above_hull_meV_per_atom": 87, "magnetic_order": "ferromagnetic"}, "notes_on_the_results": {"notes": ["With 2% less and more volume (steps of 0.02 in ln V), and the shape and atoms relaxed, in the same magnetic order, the pressure changes by +3.21 and −2.94 GPa, which is a bulk modulus of 154 GPa.", "The integral of the spin density's size, which is 0.12 μB per atom, changes by −0.64% when squeezed and by +0.65% when stretched, so d ln m/d ln V is 0.32. The net moment doesn't change.", "The remaining notes are on the crystal's structure and ground state.", "The crystal's carriers and moments are those of holes in its anions' p bands. A functional without exact exchange spreads such holes too far, and so can a hybrid on the same symmetric structure. A real crystal would probably trap them, on single anions or in bonds between two, and not be a magnetic metal."]}, "run_times": {"this_property": ["r²SCAN relaxation in a fixed cell, 3 runs (10 atoms, 9×9×9 k-mesh, spin-polarised, 3 steps): 11 to 13 s each on 16 vCPUs (Intel Xeon), summing to 35 s."]}}